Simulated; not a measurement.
{"formula": "ZnGeAs2", "space_group": "I-42d", "property": "the band gap in LAK, TASK, mTASK or HLE17, semilocal stand-ins for a hybrid", "method": {"name": "a meta-GGA made for gaps, starting from the crystal as relaxed in r²SCAN", "program": "VASP 6.6.1", "settings": {"functional": "mTASK"}, "run_in": "mTASK", "in_general": "Each meta-GGA is self-consistent on the ground state's structure and magnetic order, without spin–orbit coupling. In our tests against measured gaps, mean errors for s–p semiconductors and wide-gap insulators were: TASK +0.1 and −0.5 eV, mTASK +0.4 and +0.5, LAK −0.2 and −2.4, HLE17 −0.3 and −1.7, and r²SCAN −0.6 and −2.5. All were low for oxides with empty d shells, and TASK averaged −0.7 in oxides and fluorides. VASP gives the levels, and our own scripts find the band edges. Any check in GPAW calls Libxc through a wrapper of our own for LAK and HLE17, and makes some of its PAW files afresh."}, "structure": {"cell": {"a": 5.672, "c": 11.203}, "sites": [["Zn", "4a", 0, 0, 0], ["Ge", "4b", 0, 0, 0.5], ["As", "8d", 0.2509, 0.25, 0.125]], "relaxed_in": "r²SCAN", "starting_structure": "a measured one from the Crystallography Open Database"}, "values": {"band_gap_in_mTASK_in_eV": 1.06, "excess_of_the_least_direct_gap_over_the_band_gap_in_mTASK_in_eV": 0}, "notes_on_the_results": {"notes": ["Band gap in mTASK, by VASP, on the structure that r²SCAN gave: 1.06 eV, direct, at Γ.", "Band gap in r²SCAN itself, by our DFT code in the ground state: 0.60 eV, direct, at Γ."]}, "run_times": {"this_calculation": ["VASP, mTASK ground state and band-edge search (8 atoms, 5×5×5 k-mesh): 97 s on 16 vCPUs (AMD EPYC)."]}}